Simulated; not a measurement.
{"formula": "Rh2Ir3S8", "space_group": "C2/m", "property": "relaxed structure and formation energy", "method": {"name": "r²SCAN", "program": "dft", "known_error": "On compounds other than oxides and halides in our tests, it missed measured formation enthalpies by 0.06 eV per atom and volumes by 1.6% on average. Its competing phases and elements may have used any of our builds. Put on one zero, their energies agreed within 0.13 meV per atom in nine of ten, but about one magnetic run in fifty ended in another state."}, "notes": ["A learned potential took the relaxation's first steps, and DFT finished it. No distortion of lower symmetry was looked for, except any that an order of spins or orbitals brings, so the crystal may be unstable against one.", "The values with spin–orbit coupling rest on a further run, with no atom moved. All the others leave it out.", "The hull is built from a list of measured and predicted phases of these elements, in the same method. Most of those were relaxed by a learned potential and then loosely by DFT, which in a few left the potential's cell as it was.", "In our tests the cohesive energies of 22 transition metals missed by 0.4 eV per atom on average, and a compound carries its elements' errors in proportion.", "The states at the Fermi level are averaged over about 0.1 eV.", "A label such as Ir1 counts that element's sites, in the structure's order.", "The formation energy is relative to fcc Rh, fcc Ir and orthorhombic S₈.", "Our list of phases has no other structure of this formula, so none was compared."], "values": {"formation_energy_eV_per_atom": -0.467, "energy_above_hull_meV_per_atom": 93, "cohesive_energy_eV_per_atom": 4.77, "band_gap_eV": 0.0, "states_at_fermi_level_per_eV_per_atom": 0.47, "unenhanced_sommerfeld_coefficient_mJ_per_K2_per_mol_of_atoms": 1.11, "density_g_per_cm3": 7.8, "volume_Å3_per_atom": 17.01, "magnetic_order": "none", "formation_energy_with_spin_orbit_eV_per_atom": -0.467, "band_gap_with_spin_orbit_eV": 0.0, "states_at_fermi_level_with_spin_orbit_per_eV_per_atom": 0.5, "dimensions_of_bonding": 3, "is_polar": false, "nearest_neighbours_Å": {"Rh–S": 2.28, "Ir–S": 2.33}, "neighbours": {"Rh": "6 S (1 at 2.28, 4 at 2.38 and 1 at 3.07 Å) and 1 Ir at 2.98 Å", "Ir1": "6 S at 2.36 Å and 2 Rh at 2.98 Å [IrS₆ octahedron, angles 85 to 95°]", "Ir2": "6 S (2 at 2.33 and 4 at 2.38 Å) [IrS₆ octahedron, angles 84 to 96°]", "S1": "3 Ir (1 at 2.36 and 2 at 2.38 Å) and 1 Rh at 3.07 Å", "S2": "1 Rh at 2.28 Å and 2 Ir at 2.33 Å", "S3": "2 Ir at 2.36 and 2.38 Å and 2 Rh at 2.38 Å"}, "shortest_distances_of_other_pairs_Å": {"Ir–Ir": 3.46, "Rh–Rh": 3.62}, "lowest_mixture_of_other_formulas": [{"formula": "RhIrS3", "space_group": "R-3", "share_of_atoms": 0.769, "formation_energy_eV_per_atom": -0.572, "structure_is_from": "our own calculations"}, {"formula": "IrS2", "space_group": "Pnma", "share_of_atoms": 0.231, "formation_energy_eV_per_atom": -0.52, "structure_is_from": "the Materials Project"}], "energy_above_that_mixture_meV_per_atom": 93}, "structure": {"cell": {"a": 10.433, "b": 6.999, "c": 6.076, "beta": 94.63}, "sites": [["Rh", "4i", 0.2815, 0, 0.951], ["Ir", "2a", 0, 0, 0], ["Ir", "4h", 0, 0.2531, 0.5], ["S", "4i", 0.1175, 0, 0.348], ["S", "4i", 0.3747, 0, 0.6242], ["S", "8j", 0.1254, 0.237, 0.8446]], "relaxed_in": "r²SCAN", "before_relaxation": {"source": "a calculated one from the Alexandria database", "space_group": "C2/m", "cell": {"a": 10.394, "b": 7.077, "c": 6.155, "beta": 95.54}, "sites": [["Rh", "4i", 0.2817, 0, 0.9471], ["Ir", "2a", 0, 0, 0], ["Ir", "4h", 0, 0.2541, 0.5], ["S", "4i", 0.1156, 0, 0.3518], ["S", "4i", 0.3738, 0, 0.6211], ["S", "8j", 0.1248, 0.2376, 0.8462]]}}, "notes_on_the_results": {"notes": ["Through its 6 S, Rh shares a face with 1 Ir, edges with 2 Rh, and corners with 10 Ir. Through its 6 S, Ir1 shares faces with 2 Rh, edges with 4 Ir, and corners with 4 Rh. Through its 6 S, Ir2 shares edges with 4 Ir, and corners with 8 Rh.", "No lower state came from starting with parallel or opposed spins."]}, "run_times": {"relaxation_and_ground_state": ["The learned potential PET-MAD, first guess at the structure, which DFT may not use (13 atoms): 17 s on 4 vCPUs (AMD EPYC).", "r²SCAN single point, 4 runs (13 atoms): from 12 s (150 k-points, light settings) to 15 s (48 k-points, spin-polarised) on 4 vCPUs (AMD EPYC), summing to 52 s.", "r²SCAN single point, 10 runs: from 8 s (13 atoms, 6×6×6 k-mesh, light settings) to 49 s (26 atoms, 90 k-points, spin-polarised, light settings) on 16 vCPUs (AMD EPYC), summing to 3.1 min.", "r²SCAN relaxation (13 atoms, 180 k-points, 7 steps): 18 s on 16 vCPUs (AMD EPYC).", "r²SCAN single point with band energies (13 atoms, 245 k-points, bands at 331 k-points): 22 s on 16 vCPUs (AMD EPYC).", "r²SCAN single point with density of states (13 atoms, 90 k-points, 720-point k-mesh for the density of states): 14 s on 16 vCPUs (AMD EPYC).", "r²SCAN+SOC single point with density of states (13 atoms, 90 k-points, 720-point k-mesh for the density of states): 42 s on 16 vCPUs (AMD EPYC).", "Together these used 80 vCPU-minutes."]}}